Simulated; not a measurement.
{"formula": "Ca2Rh2Si", "space_group": "C2/c", "property": "optical response and colour of a metal", "method": {"name": "r²SCAN", "program": "dft", "known_error": "In our tests on 21 metals, its reflectance near 633 nm missed the measured one by 4 percentage points in the median, but by 19 to 28 in copper, TiN and AuAl₂, and in an earlier test by 38 in VN."}, "notes": ["The spectrum is that of independent particles, without local fields or spin–orbit coupling. The free electrons' damping isn't calculated, but taken as 0.1 eV. The transitions between bands are smeared by 0.1 eV, and their lifetimes, which would smooth peaks and dips, are left out.", "A reflectance is a flat surface's at normal incidence, and the colour is that of its mirror reflection in daylight. They and ε are means over polarisations. The film is free-standing and has that mean ε, and the sunlight is AM1.5G. The sphere is far smaller than the wavelength, and a value for a range is a mean over photon energy.", "The lowest plasmon is taken as the first energy at which ε₁ rises through zero with an ε₂ under 2, or under 5 if that zero is sharp. The strongest peak of energy loss can lie far higher. Over 8 eV ε₁ often grazes zero, so the plasmon can be many eV wide, and another zero could have counted. Its energy hasn't been tested against measurement."], "values": {"unscreened_plasma_energy_of_free_electrons_eV": 2.81, "least_unscreened_plasma_energy_over_polarisations_eV": 1.72, "polarisation_of_plasmon_and_onset": "in the direction in which the crystal conducts best", "lowest_plasmon_eV": 11.4, "interband_onset_eV": null, "reflectance_percent": {"450 nm": 49, "550 nm": 51, "633 nm": 50, "650 nm": 49}, "permittivity_at_633_nm": {"ε1": 2.7, "ε2": 17}, "interband_ε2": {"0.5 eV": 46, "0.75 eV": 30, "1 eV": 24, "1.25 eV": 22, "1.5 eV": 18, "2 eV": 17, "3 eV": 10, "5 eV": 5.1}, "colour_CIELAB": {"L*": 77, "a*": -1, "b*": 2, "C*": 2}, "sunlight_absorbed_by_an_opaque_piece_percent": 47, "daylight_through_a_10_nm_film_percent": 28, "width_of_hyperbolic_range_eV": 0.0, "absorption_of_a_small_sphere_in_water_um2_per_um3": {"400 to 700 nm": 18, "700 to 1350 nm": 5.7}, "mean_interband_ε2_from_800_to_2500_nm": 26}, "structure": {"cell": {"a": 9.974, "b": 5.708, "c": 7.2, "beta": 101.22}, "sites": [["Ca", "8f", 0.1465, 0.1283, 0.1421], ["Rh", "8f", 0.127, 0.3681, 0.5096], ["Si", "4e", 0, 0.5781, 0.25]], "relaxed_in": "r²SCAN", "starting_structure": "a calculated one from the Alexandria database"}, "ground_state": {"method": "r²SCAN", "program": "dft", "energy_above_hull_meV_per_atom": 0, "magnetic_order": "none"}, "notes_on_the_results": {"notes": ["The free electrons' plasma energy is 2.81 eV (3.8 at 20° from c, 2.5 at 31° from a and 1.7 along b). The plasmon is given for light polarised in the direction in which the crystal conducts best. With the transitions between bands, the lowest plasmon lies at 11.40 eV, where that polarisation's ε₁ rises through zero and ε₂, with the free electrons' part, is 1.6.", "For light polarised in the direction in which the crystal conducts best, the ε₂ of the transitions between bands is already over 1 at 0.3 eV, the lowest energy that is looked at, so no onset is given. A clear window, in which it stays under 1 just above the plasmon, is looked for only where the plasmon lies under 5 eV.", "At 633 nm, by axis, ε is −5.4 + 17i along c, 5.6 + 15i along b and 7.8 + 19i perpendicular to the bc plane. Depending on the polarisation, the reflectance runs from 44 to 58%, a contrast of 14 points.", "The absorption of a small sphere of it in water has no strong, clear peak between 0.5 and 5 eV, but rises to 82 μm² per μm³ by 5 eV. The sphere's plasmon needs ε₁ near −3.5 and a small ε₂.", "From 0.32 eV to 3.74 eV, ε₁ is negative for one polarisation and positive for another, and that is the widest of several such stretches. But to count as hyperbolic it has to be larger in size than ε₂ in both, and no such range is 0.05 eV wide. Within that stretch it comes nearest at 1.48 eV, where ε is −14 + 21i at 4° from c and 11 + 15i nearly perpendicular to the bc plane."]}, "run_times": {"this_property": ["r²SCAN single point with independent-particle optics (10 atoms, 300 k-points, 150-point k-mesh for the optics, 157 bands, k·p interpolation between the k-points): 59 s on 16 vCPUs (AMD EPYC)."]}}